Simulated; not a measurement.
{"property": "capture of carriers at a defect's level", "host": "diamond", "formula": "C", "space_group": "Fd-3m", "defect": "a vacancy of C next to an interstitial H", "symbol": "v_C–H_i", "level": "(0/-1)", "series": ["Capture at the levels of v_C–H_i in diamond", "Capture at the (0/-1) level of v_C in diamond, alone and with a neighbouring defect", "Capture at the (0/-1) level of H_i in diamond, alone and with a neighbouring defect"], "method": "Every value is calculated by DFT, and not measured, in our plane-wave PAW DFT code. Each is under its method's name: the screened hybrid HSE06; DD-r²SCAN, which is r²SCAN with a share of 1/ε∞ = 0.173 of unscreened exact exchange; the middle-range hybrid HISS; or plain r²SCAN, whose gap is too narrow. The cell has 216 sites, on r²SCAN's lattice, with a shifted 2×2×2 k-mesh and smooth cutoffs centred on 480 eV (HSE06 and HISS) and 510 eV (DD-r²SCAN and r²SCAN). Each charge's start came from a search of many sites, shapes and spins in r²SCAN and HSE06, on an earlier build. HSE06 relaxed those starts. To find two states that a downhill path joins, one charge's structure is then given the other charge and relaxed. Each method relaxed both states at those spins, and followed each along the line through the minima, with closed shells kept unpolarised. Lower electronic states were searched for at both minima's structures, and not at the other points. The points take a looser SCF tolerance than the default, which moved a test's energy by under 0.2 meV. Where the carrier leaves its orbital on the defect, the difference of the two curves is extended as a straight line. Levels have Kumagai and Oba's correction (Phys. Rev. B 89, 195205), and count from that method's own band edges. Cross-sections follow Alkauskas, Yan and Van de Walle (Phys. Rev. B 90, 075202), on each method's anharmonic curves. All take HSE06's electron–phonon coupling with the bands within 26 meV of the edge, uncorrected for the cell's charge, and a point charge's Sommerfeld factor at HSE06's harmonic mean mass. That analysis is by our own code. There is no spin–orbit coupling, dispersion term, vibrational entropy or narrowing of the gap by vibrations.", "lab_check": {"result": "This kind missed most of the marks that were set before it was compared with measurements. Only its levels passed. The figures are HSE06's, mostly for Si, Ge and GaN, and no gate oxide or silicon nitride was checked.", "levels": "Passed in HSE06 and DD-r²SCAN, and missed in the other two. 55 of 57 were found, and missed by 0.13 eV on average (10% of the gap), and by up to 0.67. DD-r²SCAN's missed by 0.13, HISS's by 0.18 and r²SCAN's by 0.28. Differences within a host missed by 0.14 eV, which is 90% of their mean size, though those over 0.2 eV had the right sign in 93% of pairs. The only three in oxides (Ga₂O₃ and ZnO) were all about 0.4 eV too shallow (34 to 71% of their depth). HSE06's gaps of GaN and AlN are 8% too narrow, and the other hybrids' 5 to 16% too wide. Oxides' gaps may be further off.", "relaxation_energies": "Missed. 20 were too large by 0.17 eV on average (53% of the measured mean), as an offset and not a factor, and the other hybrids' were larger still. In GaN about 0.07 eV of that comes from how the measured ones are defined. Changes within a host were good to 28%, and those over 0.1 eV had the right sign in 96% of pairs. Ten phonon energies were 37% too low, largely as they leave out the ions beyond the cell.", "light": "Missed. All 16 energies were too low, by 0.45 eV on average (17%; DD-r²SCAN's missed by 12% and HISS's by 11%) and by up to 1.3 in ZnO, though changes over 0.2 eV within a host all had the right sign. Ten widths in GaN were within 11% on average, but their order was unreliable.", "cross_sections": "Missed badly. 30 of 44 got a value. The 16 that release under three times their relaxation energy were off by a median factor of 10, and by up to 10⁵. The other 14 were off by a median factor of about 6,000, and by up to 10¹⁰ or more, nearly all too low, as were all 7 at attractive centres.", "barriers": "Missed. The cross-sections' own had a value for only 11, which missed by 0.02 eV on average, or as much as their size. Of the 16 classical barriers on the curves, 8 were under 0.1 eV, and the rest were 0.12 to 2.3 eV. So a high barrier or a small cross-section here doesn't show that the real capture is slow."}, "known_error": "A random sample, of 69 levels of 25 defects, was repeated in HSE06 in a cell about twice as large, at one k-point. In gaps over 2 eV the levels moved by 0.3% of the gap on average, the relaxation energies by 1.5% of their mean and the barriers by 5% of theirs. In narrower gaps those were 1.3%, 7% and 27%, the last mostly in a few cases. Cross-sections typically moved under twofold, but at worst by over 10⁵ (in Ge). By the later, fuller set of those repeats, about one in nine distances between the minima, and one in seven Huang–Rhys factors, moved by 10% or more. Searching 26 crossings in all coordinates changed their barriers by about 20% of their mean, and lowered 5 by over 0.1 eV. In a small cell, VASP's HSE06 repeated 172 sums of the two relaxation energies to 0.3% of their mean in the wider gaps, and to 0.5% in the narrower. In one more it ended in another electronic state, and was 55% higher. A barrier that rests on an extended curve is rough. Searching 61 defects again, with three times the random moves, found a lower state at 7 of their 183 stable charges (4%).", "definitions": "Q is the mass-weighted distance along the straight line from the higher charge's minimum (x = 0) to the lower's (x = 1). A charge's relaxation energy is its energy at the other's structure above its own minimum. Its phonon energy is from the cell's curvature along Q about that minimum, and its Huang–Rhys factor counts the phonons in its relaxation. A barrier on the curves is the least classical energy at which the two states meet, with the carrier at its band's edge. Tunnelling or a crossing off the line can make a real activation energy far lower, and a repulsive centre's field adds to it. Marcus's is (released − λ)²/4λ, for the mean relaxation energy λ, where the two are within twofold. A capture is inverted if it releases more than the final charge's relaxation energy. Light's energies are vertical ones, between the level and that band's edge. They're given where they lie in the gap and both charges keep the carrier on the defect, and don't show that it glows. A width is at half height, for a Gaussian. It takes one vibration along the line for all those in the cell, and so is narrower than they would give wherever soft and stiff ones both take part. A cross-section is for direct capture by many phonons alone, into one final structure, and is the coefficient over √(3kT/m), with the density-of-states mass. It leaves out capture through excited or hydrogen-like states, other vibrations, Auger capture and light, so a real one can be far larger. The carrier is taken to be in its band, though many oxides trap holes by themselves. A host's atom between the sites, with an empty site beside it, has sometimes just swung aside by about 1 Å, with its bonds whole. A small v is a vacancy.", "notes_with_values_in_HSE06_unless_they_name_another_method": ["Some of these results are doubtful; see the notes after them."], "band_gap_eV": {"HSE06": 5.3, "DD-r²SCAN": 5.59, "HISS": 6.02, "r²SCAN": 4.36}, "level_above_valence_band_eV": {"HSE06": 2.36, "DD-r²SCAN": 2.59, "HISS": 2.88, "r²SCAN": 1.9}, "distance_between_the_minima_u½Å": {"HSE06": 0.35, "DD-r²SCAN": 0.37, "HISS": 0.39, "r²SCAN": 0.33}, "longest_move_of_an_atom_Å": {"HSE06": 0.05, "DD-r²SCAN": 0.06, "HISS": 0.06, "r²SCAN": 0.05}, "states": [{"charge": 0, "net_spin_μB": 1, "structure_in_HSE06": "One H lies between the sites, with 1 C at 1.07 Å. A 4-fold site of C is empty, 0.59 Å from the H.", "relaxation_energy_eV": {"HSE06": 0.11, "DD-r²SCAN": 0.12, "HISS": 0.14, "r²SCAN": 0.1}, "phonon_energy_meV": {"HSE06": 87, "DD-r²SCAN": 86, "HISS": 85, "r²SCAN": 88}, "Huang_Rhys_factor": {"HSE06": 1.3, "DD-r²SCAN": 1.4, "HISS": 1.6, "r²SCAN": 1.2}}, {"charge": -1, "net_spin_μB": 2, "structure_in_HSE06": "One H lies between the sites, with 1 C at 1.07 Å. A 4-fold site of C is empty, 0.60 Å from the H.", "relaxation_energy_eV": {"HSE06": 0.1, "DD-r²SCAN": 0.12, "HISS": 0.13, "r²SCAN": 0.1}, "phonon_energy_meV": {"HSE06": 85, "DD-r²SCAN": 84, "HISS": 84, "r²SCAN": 86}, "Huang_Rhys_factor": {"HSE06": 1.2, "DD-r²SCAN": 1.4, "HISS": 1.5, "r²SCAN": 1.1}}], "electron_capture": {"reaction": "v_C–H_i(0) + e⁻ → v_C–H_i(-1)", "centre": "neutral", "energy_released_eV": {"HSE06": 2.93, "DD-r²SCAN": 2.99, "HISS": 3.14, "r²SCAN": 2.46}, "barrier_on_the_curves_eV": {"HSE06": "over 2.5", "DD-r²SCAN": "over 2.5", "HISS": "over 2.5", "r²SCAN": "over 2.5"}, "Marcus's_barrier_eV": {"HSE06": "over 2.5", "DD-r²SCAN": "over 2.5", "HISS": "over 2.5", "r²SCAN": "over 2.5"}, "emitted_light_eV": {"HSE06": 2.83, "DD-r²SCAN": 2.88, "HISS": 3.01, "r²SCAN": 2.36}, "its_width_at_0_K_eV": {"HSE06": 0.22, "DD-r²SCAN": 0.23, "HISS": 0.24, "r²SCAN": 0.21}, "absorbed_light_that_frees_the_carrier_eV": {"HSE06": 3.04, "DD-r²SCAN": 3.12, "HISS": 3.28, "r²SCAN": 2.56}, "doubts_on_the_cross_section": "In HSE06 the capture releases over three times its relaxation energy, where one vibration gives far too little, and other routes usually take over.", "direct_multiphonon_cross_section_at_300_K_cm²": {"HSE06": "under 1e-24", "DD-r²SCAN": "under 1e-24", "HISS": "under 1e-24", "r²SCAN": "under 1e-24"}, "in_HSE06": {"coupling_eV_per_u½Å": 0.033, "coupling_taken_at": "v_C–H_i(0)", "Sommerfeld_factor_at_300_K": 1.0}}, "hole_capture": {"reaction": "v_C–H_i(-1) + h⁺ → v_C–H_i(0)", "centre": "attractive", "energy_released_eV": {"HSE06": 2.36, "DD-r²SCAN": 2.59, "HISS": 2.88, "r²SCAN": 1.9}, "barrier_rests_on_an_extended_curve_in": "HSE06 and r²SCAN", "barrier_on_the_curves_eV": {"HSE06": "over 2.5", "DD-r²SCAN": "over 2.5", "HISS": "over 2.5", "r²SCAN": "over 2.5"}, "Marcus's_barrier_eV": {"HSE06": "over 2.5", "DD-r²SCAN": "over 2.5", "HISS": "over 2.5", "r²SCAN": "over 2.5"}, "emitted_light_eV": {"HSE06": 2.25, "DD-r²SCAN": 2.47, "HISS": 2.74, "r²SCAN": 1.8}, "its_width_at_0_K_eV": {"HSE06": 0.24, "DD-r²SCAN": 0.25, "HISS": 0.26, "r²SCAN": 0.23}, "absorbed_light_that_frees_the_carrier_eV": {"HSE06": 2.47, "DD-r²SCAN": 2.71, "HISS": 3.01, "r²SCAN": 2.0}, "doubts_on_the_cross_section": "In HSE06 the capture releases over three times its relaxation energy, where one vibration gives far too little, and other routes usually take over. An attractive centre often captures much faster through its hydrogen-like states.", "direct_multiphonon_cross_section_at_300_K_cm²": {"HSE06": "under 1e-24", "DD-r²SCAN": "under 1e-24", "HISS": "under 1e-24", "r²SCAN": "under 1e-24"}, "in_HSE06": {"coupling_eV_per_u½Å": 0.039, "coupling_taken_at": "v_C–H_i(0)", "Sommerfeld_factor_at_300_K": 16.0}}, "agreement_between_methods": {"the_level_lies": {"in the gap's lower half": "HSE06, DD-r²SCAN, HISS and r²SCAN"}, "the_lower_barrier_on_the_curves_is": {"neither, within 0.05 eV or both too high": "HSE06, DD-r²SCAN, HISS and r²SCAN"}, "the_electron's_capture_is": {"inverted": "HSE06, DD-r²SCAN, HISS and r²SCAN"}, "the_hole's_capture_is": {"inverted": "HSE06, DD-r²SCAN, HISS and r²SCAN"}, "range_of_λ_among_the_hybrids_as_percent_of_its_mean": 21}, "atoms_in_HSE06": {"bonds_and_near_distances_that_change_most_Å_from_0_to_-1": ["C3–C4 2.793 → 2.689", "C2–C3 2.746 → 2.689", "C2–C4 2.746 → 2.689", "C9–C3 1.490 → 1.504", "C10–C4 1.490 → 1.504", "C8–C12 1.561 → 1.552", "C7–C11 1.561 → 1.552", "C1–C5 1.519 → 1.512", "C1–C6 1.519 → 1.512"], "shortest_distances_between_a_vacancy's_neighbours_Å": ["C–C 2.75 → 2.69 (2.52 in the perfect crystal)", "C–C 2.75 → 2.69 (2.52 in the perfect crystal)", "C–C 2.75 → 2.73 (2.52 in the perfect crystal)", "C–C 2.75 → 2.73 (2.52 in the perfect crystal)", "C–C 2.79 → 2.69 (2.52 in the perfect crystal)", "C–C 2.75 → 2.73 (2.52 in the perfect crystal)"], "columns": "atom | place at x = 0, in Å from the defect's middle | move to x = 1, in Å | moments at x = 0 and 1, in μB", "nearest_atoms": ["H1 | 0.17 -0.16 0.17 | 0.00 -0.04 0.00 | 0.03 0.04", "C1 | 0.79 -0.79 0.79 | 0.00 -0.01 0.00 | 0.03 0.01", "C2 | -1.16 -0.79 -1.16 | 0.02 0.01 0.02 | -0.43 0.41", "C3 | 0.80 1.13 -1.18 | -0.04 -0.01 0.04 | 0.50 0.41", "C4 | -1.18 1.13 0.80 | 0.04 -0.01 -0.04 | 0.50 0.41", "C5 | -0.16 -1.64 1.62 | 0.00 -0.01 0.00 | 0.01 0.01", "C6 | 1.62 -1.64 -0.16 | 0.00 -0.01 0.00 | 0.01 0.01", "C7 | -0.17 -1.61 -1.95 | -0.01 0.00 0.00 | -0.03 0.03", "C8 | -1.95 -1.61 -0.17 | 0.00 0.00 -0.01 | -0.03 0.03", "C9 | 1.61 0.16 -1.96 | -0.01 0.01 0.01 | 0.03 0.03", "C10 | -1.96 0.16 1.61 | 0.01 0.01 -0.01 | 0.03 0.03", "C11 | -1.07 -2.52 -2.85 | 0.00 0.00 0.00 | -0.03 0.03", "C12 | -2.85 -2.52 -1.07 | 0.00 0.00 0.00 | -0.03 0.03"]}, "curves_in_HSE06": {"columns": "x | Q in u½Å | the cell's energy in eV above its own minimum, of v_C–H_i(0) | of v_C–H_i(-1). Brackets mark a point that the curve leaves out, as one charge's electrons are changing their state there or before it, and a dash one that wasn't obtained.", "points": ["-4.98 | -1.73 | 2.592 | 3.556", "-3.62 | -1.26 | 1.394 | 2.156", "-2.35 | -0.82 | 0.596 | 1.147", "-1.13 | -0.39 | 0.138 | 0.466", "0.00 | 0.00 | 0.000 | 0.104", "0.25 | 0.09 | 0.007 | 0.058", "0.50 | 0.17 | 0.028 | 0.026", "0.75 | 0.26 | 0.062 | 0.007", "1.00 | 0.35 | 0.110 | 0.000", "2.16 | 0.75 | 0.518 | 0.141", "3.38 | 1.18 | 1.281 | 0.603", "4.62 | 1.61 | 2.399 | 1.403", "5.92 | 2.06 | (2.731) | 2.601"]}, "host_crystal": {"primitive_cell_Å": ["0.0000 1.7799 -1.7799", "-1.7799 -1.7799 0.0000", "0.0000 1.7799 1.7799"], "supercell_matrix": [[-3, 0, 3], [-3, 0, -3], [-3, -6, -3]], "nearest_image_Å": 10.7, "means_over_directions_in_r²SCAN": {"optical_permittivity": 5.78, "static_permittivity": 5.78}, "masses_of_one_band_and_valley_in_HSE06": {"electron": {"density_of_states": 0.48, "harmonic_mean": 0.37}, "hole": {"density_of_states": 0.61, "harmonic_mean": 0.33}}}, "notes_on_the_results": {"notes_with_values_in_HSE06_unless_they_name_another_method": ["v_C–H_i(0) has opposed moments, and may be a broken-symmetry stand-in for its true spin state."]}, "run_times": ["HSE06 relaxation and search for lower electronic states in our DFT code, 3 runs (216 atoms): 31 to 43 s each on one H100.", "HSE06 in our DFT code: both charges' relaxations, the points of both curves, and the searches for lower electronic states (216 atoms): 274 s on one H100.", "HSE06 relaxation of the perfect supercell, and band edges in the primitive cell, in our DFT code (216 atoms): 11 s on one H200.", "HSE06 electron–phonon couplings with the band edges in our DFT code (216 atoms): 94 s on one H100.", "DD-r²SCAN in our DFT code: both charges' relaxations, the points of both curves, and the searches for lower electronic states (216 atoms): 321 s on one H100.", "DD-r²SCAN relaxation of the perfect supercell, and band edges in the primitive cell, in our DFT code (216 atoms): 16 s on one H200.", "HISS in our DFT code: both charges' relaxations, the points of both curves, and the searches for lower electronic states (216 atoms): 325 s on one H100.", "HISS relaxation of the perfect supercell, and band edges in the primitive cell, in our DFT code (216 atoms): 32 s on one H200.", "r²SCAN in our DFT code: both charges' relaxations, the points of both curves, and the searches for lower electronic states (216 atoms): 1,904 s on 32 vCPUs (AMD EPYC 9755).", "r²SCAN relaxation of the perfect supercell, and band edges in the primitive cell, in our DFT code (216 atoms): 22 s on 32 vCPUs (AMD EPYC)."]}